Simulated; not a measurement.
{"formula": "Sr6IrZn", "space_group": "C2/m", "property": "one free layer's structure and bands, and the energy to peel it off the crystal", "method": {"name": "r²SCAN+rVV10", "program": "dft", "known_error": "In our tests its exfoliation energies lay within the wide scatter of measurements for three crystals and 35% under the one measurement for a fourth, and of gapless layers only graphene has been compared, whose work function it put 0.3 eV too low."}, "notes": ["The layer's values leave out spin–orbit coupling.", "The layer was relaxed with about 14 Å of vacuum between its images, keeping its symmetry, and wasn't tested for distortions or unstable vibrations. Its cell is converged to about 0.3% by its stress, with any steps made between relaxations in fixed cells.", "The space group and the ground state are the bulk crystal's, as are the sizes of the errors in the later notes, though their warnings about the method hold for the layer too."], "caution": "Some of these results are doubtful; see the notes after them.", "structure": {"free_layer": {"layer_group_in_its_standard_setting": "cmmm", "cell": {"a": 7.518, "b": 7.518, "gamma": 105.16}, "columns": ["element", "x", "y", "height_Å"], "atoms": [["Sr", 0.2321, 0.2321, -1.986], ["Sr", 0.7679, 0.7679, -1.986], ["Sr", 0.2425, 0.7575, 0.0], ["Sr", 0.7575, 0.2425, 0.0], ["Sr", 0.2321, 0.2321, 1.986], ["Sr", 0.7679, 0.7679, 1.986], ["Ir", 0.0, 0.0, 0.0], ["Zn", 0.5, 0.5, 0.0]], "relaxed_in": "r²SCAN+rVV10"}, "bulk_crystal": {"cell": {"a": 7.578, "b": 12.935, "c": 7.52, "beta": 106.99}, "sites": [["Sr", "4i", 0.2487, 0, 0.77], ["Sr", "8j", 0.2226, 0.1593, 0.2401], ["Ir", "2a", 0, 0, 0], ["Zn", "2d", 0, 0.5, 0.5]], "relaxed_in": "r²SCAN+rVV10", "starting_structure": "a calculated one from the Alexandria database"}}, "values": {"exfoliation_energy_meV_per_Å2": 40.1, "exfoliation_energy_meV_per_atom": 273, "layer_band_gap_eV": 0.0, "layer_states_at_fermi_level_per_eV_per_atom": 0.66, "layer_work_function_eV": 2.34, "layer_magnetic_order": "none", "layer_thickness_between_outermost_nuclei_Å": 3.97, "layer_strain_when_freed_percent": {"least": -1.6, "greatest": 1.8}, "layer_spacing_in_the_crystal_Å": 6.47, "shortest_contact_between_layers_Å": 4.41}, "ground_state": {"method": "r²SCAN+rVV10", "program": "dft", "energy_above_hull_meV_per_atom": 71, "magnetic_order": "none"}, "notes_on_the_results": {"notes": ["The shortest contact between the crystal's layers is Sr–Sr, which may be partly a chemical bond, unlike those in the van der Waals crystals of our tests."]}, "run_times": {"this_property": ["r²SCAN+rVV10 single point, 8 runs (8 atoms): from 16 s (64 k-points, cell with vacuum) to 3.2 min (64 k-points, spin-polarised, cell with vacuum) on 16 vCPUs, summing to 11 min.", "r²SCAN+rVV10 single point (8 atoms, 64 k-points, cell with vacuum): 79 s on 4 vCPUs (AMD EPYC).", "r²SCAN+rVV10 relaxation in a fixed cell, 5 runs (8 atoms, 64 k-points, cell with vacuum): from 51 s to 1.8 min (both of those: 4 steps) on 16 vCPUs (AMD EPYC), summing to 6.9 min.", "r²SCAN+rVV10 single point with band energies (8 atoms, 64 k-points, bands at 68 k-points, cell with vacuum): 57 s on 16 vCPUs (Intel Xeon).", "Together these used 5.1 vCPU-hours."]}}